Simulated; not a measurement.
{"formula": "Cs3YAc2S6", "space_group": "C2/m", "property": "electric field gradients and quadrupole couplings", "method": {"name": "r²SCAN+rVV10", "program": "dft", "known_error": "In our tests on 74 crystals, 83 quadrupole couplings of various elements lay typically 10% from the measured ones, and within 25% four times in five, though small ones can be far off."}, "notes": ["The gradients are for atoms at rest. Vzz is the tensor's principal value of largest size. A coupling is the size of eQVzz/h, for the isotope's tabulated quadrupole moment Q (Stone, IAEA, INDC(NDS)-0833, 2021). A site's number counts its element's sites in the structure's order.", "We haven't compared a gradient at Ac with measurement, so the known error doesn't cover it.", "The values leave out spin–orbit coupling.", "The remaining notes are on the crystal's structure and ground state.", "The gap in r²SCAN+rVV10 is typically 20 to 30% too narrow, by our tests."], "structure": {"cell": {"a": 7.489, "b": 12.966, "c": 8.43, "beta": 107.23}, "sites": [["Cs", "2a", 0, 0, 0], ["Cs", "4g", 0, 0.3312, 0], ["Y", "2d", 0, 0.5, 0.5], ["Ac", "4h", 0, 0.1665, 0.5], ["S", "4i", 0.2502, 0, 0.6912], ["S", "8j", 0.2201, 0.3432, 0.6899]], "relaxed_in": "r²SCAN+rVV10", "starting_structure": "a calculated one from the Alexandria database"}, "values": {"sites": {"Cs1": {"Vzz_1e21_V_per_m2": -14.1, "asymmetry": 0.01, "isotope": "133Cs", "quadrupole_coupling_size_MHz": 1.17, "highest_NQR_line_MHz": 0.25}, "Cs2": {"Vzz_1e21_V_per_m2": -13.3, "asymmetry": 0.04, "isotope": "133Cs", "quadrupole_coupling_size_MHz": 1.11, "highest_NQR_line_MHz": 0.237}, "Y": {"Vzz_1e21_V_per_m2": 1.63, "asymmetry": 0.14}, "Ac": {"Vzz_1e21_V_per_m2": 18.1, "asymmetry": 0.03}, "S1": {"Vzz_1e21_V_per_m2": 1.45, "asymmetry": 0.13, "Vzz_axis": "towards a neighbouring Y", "isotope": "33S", "quadrupole_coupling_size_MHz": 2.44, "highest_NQR_line_MHz": 1.22}, "S2": {"Vzz_1e21_V_per_m2": 1.42, "asymmetry": 0.1, "Vzz_axis": "towards a neighbouring Y", "isotope": "33S", "quadrupole_coupling_size_MHz": 2.38, "highest_NQR_line_MHz": 1.19}}}, "ground_state": {"method": "r²SCAN+rVV10", "program": "dft", "energy_above_hull_meV_per_atom": 16, "magnetic_order": "none"}, "notes_on_the_results": {"notes": ["By Löwdin's projections, S1's p orbital along the axis of Vzz holds 1.57 electrons, and the two across it 1.58 each on average; S2's p orbital along the axis of Vzz holds 1.57 electrons, and the two across it 1.58 each on average. These counts move charge from anions to cations, so they compare only between sites with like neighbours, and to about 0.03 electron. In our tests an imbalance of under 0.2 electron followed the gradient poorly."]}, "run_times": {"this_property": ["r²SCAN+rVV10 single point with electric field gradients (12 atoms, 100 k-points): 17 s on 16 vCPUs (Intel Xeon).", "r²SCAN+rVV10 single point (12 atoms, 100 k-points): 19 s on 16 vCPUs (Intel Xeon).", "Together these used 9.6 vCPU-minutes."]}}